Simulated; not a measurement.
{"title": "The residual resistivity of amorphous Ru36Si24O40", "composition, at.%": {"Ru": 35.7, "Si": 24.3, "O": 40.0}, "series": ["The residual resistivity of amorphous Ru–Si–O with Ru:Si about 3:2", "The residual resistivity of amorphous Ru–Si–O with about 40 at.% O"], "method": "The Kubo–Greenwood formula, summed by our own script on the levels and velocities of plane-wave PAW DFT in VASP 6.6.1, in r²SCAN, PBEsol and LDA, all on structures that PBEsol relaxed at 520 eV on 2×2×2 k-points. Each method has one self-consistent run on each cell, on 8 other inequivalent k-points, at 400 eV, with a Gaussian smearing of 0.1 eV and the PBE PAW datasets O, Si and Ru. The runs have no spin, and no moments were tried. A periodic cell conducts perfectly by itself, so each one's conductivity, as a mean over directions, was summed with an added scattering rate η of 0.1 to 0.5 eV (a Lorentzian's half width), and fitted to 1/(ρ + aη) + cη. The result is the cells' mean ρ, and the extrapolation is our own. The atoms are at rest, so it leaves out phonons, as well as grain boundaries, surfaces, spin–orbit coupling and localisation beyond the cell.", "structures found by": "Three glasses of 140 atoms in a cube were quenched on the learned potential PET-MAD-XS, which has no spin, with every mass set to 40 u. Each random packing was held at 4200 K for 4 ps, cooled to 1260 K at a fixed volume, in 20 ps, and then further at zero pressure. The learned potential PET-MAD relaxed its atoms, and PBEsol then relaxed those and its volume. That is a far faster quench than any real one, and a deposited film may be less dense, differently ordered, partly crystalline or of several phases.", "our tests": "We haven't tested the size of the glass's cell, or the speed of its quench.", "lab check": "This method missed its lab check on glasses. r²SCAN (or PBEsol, for one with moments) was off by a factor of 1.5 on average, where our limit for passing is 1.35, against the measured resistivities of 14 amorphous alloys of transition metals with Si, Al or N. It was too low for 12 of them, and sevenfold too low for the richest in Si. It also put two of Ti with Si in the wrong order, among three pairs that differ only in composition. All were of two elements, only one had N, and none had Cu, Ru, Rh, Ir, B, C, O or two transition metals.", "doubts": ["In our lab check, glasses with 65% of Si or more came out too low, by up to sevenfold.", "Some of these results are doubtful; see the notes after them."], "results": {"r²SCAN": {"the residual resistivity, in µΩ·cm": 502, "the same from each cell alone, µΩ·cm": [536, 478, 493], "the same from η of 0.2 to 0.6 eV, µΩ·cm": 477, "states at the Fermi level, per eV and atom": 0.41}, "PBEsol": {"the residual resistivity, in µΩ·cm": 472, "the same from each cell alone, µΩ·cm": [505, 443, 467], "the same from η of 0.2 to 0.6 eV, µΩ·cm": 448, "states at the Fermi level, per eV and atom": 0.45}, "LDA": {"the residual resistivity, in µΩ·cm": 467, "the same from each cell alone, µΩ·cm": [501, 438, 463], "the same from η of 0.2 to 0.6 eV, µΩ·cm": 445, "states at the Fermi level, per eV and atom": 0.46}}, "the methods' range, as % of their mean": 7, "the relaxed cells, in PBEsol": {"density, g/cm³": 5.97, "shortest and typical distance from an atom of the first element to the nearest of the second, Å": {"Si–Si": [2.33, 2.93], "Si–Ru": [2.26, 3.04], "Si–O": [1.59, 1.62], "Ru–Ru": [2.25, 2.48], "Ru–O": [1.85, 2.95], "O–O": [2.37, 2.57]}}, "the first cell": {"vectors, Å": [[12.368, 0.0, 0.0], [0.0, 12.368, 0.0], [0.0, 0.0, 12.368]], "atoms, Å": [["O", 1.16, 1.33, 2.31], ["O", 1.6, 6.01, 5.57], ["O", 2.69, 11.91, 1.13], ["O", 2.18, 8.2, 6.97], ["O", 3.43, 12.14, 10.91], ["O", 2.13, 4.04, 3.93], ["O", 3.59, 3.06, 11.52], ["O", 7.53, 4.52, 0.96], ["O", 5.12, 6.46, 10.01], ["O", 2.98, 7.7, 9.48], ["O", 8.16, 4.59, 7.87], ["O", 9.47, 5.18, 10.2], ["O", 0.45, 5.35, 2.38], ["O", 3.27, 4.22, 9.25], ["O", 2.84, 6.29, 2.59], ["O", 4.93, 4.91, 0.7], ["O", 6.51, 5.3, 5.74], ["O", 1.74, 8.48, 1.61], ["O", 6.51, 1.8, 2.23], ["O", 2.54, 3.96, 1.33], ["O", 11.68, 7.49, 1.31], ["O", 6.8, 9.09, 0.17], ["O", 5.66, 9.47, 10.2], ["O", 5.04, 0.64, 0.44], ["O", 2.25, 11.77, 3.82], ["O", 0.08, 9.6, 12.28], ["O", 6.39, 6.91, 1.43], ["O", 12.08, 9.82, 2.63], ["O", 6.12, 4.96, 3.15], ["O", 4.13, 5.46, 4.83], ["O", 2.84, 5.86, 11.4], ["O", 4.72, 8.56, 7.66], ["O", 4.1, 8.6, 2.72], ["O", 6.5, 9.15, 2.79], ["O", 3.88, 1.23, 2.77], ["O", 4.31, 8.01, 11.9], ["O", 2.9, 3.89, 6.57], ["O", 11.55, 6.94, 8.0], ["O", 10.42, 7.61, 10.34], ["O", 3.73, 6.13, 7.49], ["O", 9.29, 6.71, 0.12], ["O", 0.21, 5.31, 12.23], ["O", 0.99, 7.52, 11.27], ["O", 5.25, 8.58, 5.15], ["O", 2.05, 8.25, 4.27], ["O", 0.07, 9.06, 9.48], ["O", 12.23, 8.02, 5.63], ["O", 0.84, 5.24, 9.71], ["O", 7.75, 7.23, 10.39], ["O", 6.94, 4.77, 10.04], ["O", 6.83, 6.68, 7.99], ["O", 4.84, 10.91, 3.94], ["O", 4.65, 10.45, 0.22], ["O", 2.18, 10.01, 10.77], ["O", 5.29, 3.06, 4.68], ["O", 5.36, 3.98, 7.69], ["Si", 2.66, 7.89, 2.81], ["Si", 3.81, 7.01, 10.73], ["Si", 5.61, 9.4, 6.57], ["Si", 7.27, 8.27, 1.56], ["Si", 2.68, 4.86, 5.24], ["Si", 3.41, 7.66, 7.9], ["Si", 6.24, 5.32, 1.58], ["Si", 1.97, 11.6, 10.15], ["Si", 2.48, 0.38, 2.52], ["Si", 11.03, 8.25, 8.97], ["Si", 3.94, 11.87, 0.07], ["Si", 4.98, 1.75, 1.64], ["Si", 5.54, 4.64, 4.64], ["Si", 10.88, 7.53, 6.52], ["Si", 2.02, 4.89, 2.52], ["Si", 9.32, 6.57, 3.43], ["Si", 3.86, 4.56, 7.8], ["Si", 7.62, 5.81, 6.82], ["Si", 0.33, 3.76, 9.1], ["Si", 5.13, 9.33, 3.71], ["Si", 0.89, 9.07, 10.9], ["Si", 1.23, 5.93, 11.12], ["Si", 3.1, 2.75, 9.99], ["Si", 1.44, 7.63, 5.63], ["Si", 6.65, 6.31, 9.58], ["Si", 11.69, 5.8, 1.16], ["Si", 5.34, 9.26, 11.77], ["Si", 9.21, 6.67, 10.87], ["Si", 8.37, 1.76, 4.87], ["Si", 0.19, 8.87, 1.41], ["Si", 10.79, 2.78, 0.96], ["Si", 12.24, 0.41, 7.63], ["Si", 8.35, 4.11, 9.52], ["Si", 3.98, 3.59, 0.62], ["Ru", 9.53, 8.14, 1.75], ["Ru", 6.89, 10.62, 9.36], ["Ru", 10.68, 1.21, 5.7], ["Ru", 9.3, 0.47, 0.83], ["Ru", 0.17, 0.43, 11.32], ["Ru", 11.87, 11.16, 9.27], ["Ru", 10.14, 1.71, 3.05], ["Ru", 11.63, 2.61, 10.98], ["Ru", 8.48, 10.57, 0.28], ["Ru", 1.15, 0.01, 5.4], ["Ru", 10.41, 9.48, 4.07], ["Ru", 7.5, 0.65, 6.87], ["Ru", 9.47, 5.1, 1.44], ["Ru", 9.95, 9.7, 7.52], ["Ru", 1.24, 1.58, 9.23], ["Ru", 10.33, 10.75, 1.93], ["Ru", 3.89, 0.8, 8.97], ["Ru", 9.71, 12.31, 7.9], ["Ru", 8.91, 8.48, 5.55], ["Ru", 11.11, 3.61, 5.27], ["Ru", 7.9, 0.39, 2.98], ["Ru", 5.36, 11.7, 7.22], ["Ru", 11.47, 11.08, 6.23], ["Ru", 8.98, 3.94, 3.87], ["Ru", 0.5, 2.4, 6.59], ["Ru", 8.24, 2.67, 1.58], ["Ru", 9.56, 5.81, 5.58], ["Ru", 10.9, 2.3, 8.39], ["Ru", 2.92, 1.54, 6.76], ["Ru", 11.83, 0.56, 1.26], ["Ru", 10.87, 11.0, 11.85], ["Ru", 9.33, 10.63, 9.89], ["Ru", 5.54, 2.08, 7.67], ["Ru", 11.23, 4.66, 7.35], ["Ru", 9.09, 11.57, 5.08], ["Ru", 6.36, 0.48, 9.31], ["Ru", 11.24, 4.06, 2.95], ["Ru", 9.11, 2.48, 11.56], ["Ru", 8.42, 1.84, 9.09], ["Ru", 3.54, 11.81, 5.51], ["Ru", 6.59, 11.54, 4.9], ["Ru", 2.12, 11.77, 7.74], ["Ru", 10.27, 0.58, 10.27], ["Ru", 0.17, 1.94, 4.05], ["Ru", 11.38, 12.0, 3.86], ["Ru", 5.24, 1.28, 5.44], ["Ru", 8.23, 10.21, 3.18], ["Ru", 7.98, 0.07, 11.06], ["Ru", 9.11, 3.19, 6.71], ["Ru", 7.68, 10.44, 7.0]]}, "notes_on_the_results": {"doubts": ["Above about 300 µΩ·cm, localisation and the functionals' too small gaps matter, so the true value may be far higher.", "Its elements have begun to part, on the scale of the whole cell, so the value may depend on the cell's size."]}, "run_times": ["melting and quenching, on the learned potential PET-MAD-XS, 3 runs (140 atoms): 1,229 to 1,250 s each on 4 vCPUs (Intel Xeon).", "relaxations with the learned potential PET-MAD, and not DFT, 3 runs (140 atoms): 33 to 45 s each on 4 vCPUs (AMD EPYC).", "PBEsol relaxation, in VASP, 9 runs (140 atoms): 391 to 2,595 s each on 32 vCPUs (AMD EPYC, Intel Xeon).", "r²SCAN single point with optical matrix elements, in VASP, 3 runs (140 atoms): 825 to 1,175 s each on 32 vCPUs (AMD EPYC, Intel Xeon).", "PBEsol single point with optical matrix elements, in VASP, 3 runs (140 atoms): 746 to 931 s each on 32 vCPUs (AMD EPYC, Intel Xeon).", "LDA single point with optical matrix elements, in VASP, 3 runs (140 atoms): 587 to 823 s each on 32 vCPUs (AMD EPYC)."]}